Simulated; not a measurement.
{"formula": "YNiIrGe2", "space_group": "I-4m2", "property": "magnetic ground state among collinear orders", "method": {"name": "r²SCAN", "program": "dft", "known_error": "On metals of V to Ni other than oxides and halides in our tests, it told rightly whether a magnet has a net moment or is an antiferromagnet in 82 of 96, made strong magnets' net moments 14% too large on average, and gave moments to 13 of 22 that have no magnetic order. Its competing phases and elements may have used any of our builds. Put on one zero, their energies agreed within 0.13 meV per atom in nine of ten, but about one magnetic run in fifty ended in another state."}, "notes": ["The moments are spins alone, and a site's is that within a sphere whose radius is about 0.4 of its atom's shortest bond.", "The values with spin–orbit coupling rest on a further run, with no atom moved and the spins started along c. All the others leave it out.", "Plain r²SCAN's moments in the antiferromagnetic metals that we tested were about right where the measured ones are large, but 1 to 2 μB too high where those are about 2 μB or less. Plain r²SCAN also gives moments, small or large, to many metals that have no magnetic order."], "caution": "Some of these results are doubtful; see the notes after them.", "values": {"magnetic_order": "antiferromagnetic", "kind_of_order_is_decided_in_this_method": true, "net_moment_μB_per_formula_unit": 0.0, "site_moments_μB": {"Ni": [0.46, -0.46], "Ir": [0.16, -0.16]}, "with_spin_orbit": {"sizes_of_spin_moments_μB": {"Ni": 0.46, "Ir": 0.16}}, "without_it_on_the_same_k_points": {"sizes_of_spin_moments_μB": {"Ni": 0.46, "Ir": 0.17}}, "list_of_orders": [{"order": "the ground state's order (spins opposed in none of the Ni–Ni pairs at 4.05 Å and all of the Ir–Ni pairs at 5.13 Å)", "energy_meV_per_magnetic_atom": -4.2}, {"order": "parallel spins", "energy_meV_per_magnetic_atom": 0}, {"order": "spins opposed in all of the Ni–Ni pairs at 4.05 Å (no moment on Ir)", "energy_meV_per_magnetic_atom": 0.1}]}, "structure": {"cell": {"a": 4.055, "c": 10.256}, "sites": [["Y", "2a", 0, 0, 0], ["Ni", "2c", 0, 0.5, 0.25], ["Ir", "2d", 0, 0.5, 0.75], ["Ge", "4e", 0, 0, 0.3781]], "relaxed_in": "r²SCAN", "starting_structure": "a calculated one from the Alexandria database"}, "ground_state": {"method": "r²SCAN", "program": "dft", "energy_above_hull_meV_per_atom": 79}, "notes_on_the_results": {"notes": ["By their coarse meshes of k-points, the list's energies can be several meV off.", "The crystal lies 79 meV per atom above another structure of this formula, one built by analogy with a form of CeNiIrGe₂, in space group P4/nmm.", "Spins are parallel out to 5.73 Å, and opposed in all of the Ni–Ni pairs at 5.88 Å and in none at 8.11 Å. The spins form alternating (001) layers, 5.1 Å apart.", "This is the lowest state found from ten collinear starts. The list's distances and energies, per Ni, are from rougher runs with fewer k-points, on the structure relaxed from parallel spins. With the full k-points, and relaxed only where that promised a gain, this state lies 4.4 meV per Ni below parallel spins. Relaxing this order promised next to no gain, so its structure is the one to which the parallel start relaxed. The list leaves out the state without moments, which lies at +36."]}}